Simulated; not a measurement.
{"formula": "KCaP", "space_group": "P4/nmm", "property": "spin–orbit splittings at the band edges", "method": {"name": "r²SCAN with spin–orbit coupling", "program": "dft", "known_error": "In our tests on 11 semiconductors with no atom heavier than tellurium, r²SCAN's split-off energies were typically 5% under the measured ones (in Carrier and Wei, arXiv:cond-mat/0403409), while its gaps are usually too narrow, and its spin splittings have had only one test against measurement (Sakano et al., arXiv:1205.3005)."}, "notes": ["The bands, and so the gap, were made self-consistent with spin–orbit coupling, with no atom moved.", "The crystal has an inversion, which with time reversal keeps every level twofold, so no band's spins are split.", "The remaining notes are on the crystal's structure and ground state.", "The gap in r²SCAN+rVV10 is typically 20 to 30% too narrow, by our tests."], "values": {"r²SCAN_gap_without_the_coupling_eV": 2.25, "r²SCAN_gap_with_the_coupling_eV": 2.25, "valence_top_at": "M", "conduction_bottom_at": "Γ", "valence_spin_splitting_meV": 0, "valence_spin_splitting_coefficient_α_eV_Å": 0, "conduction_spin_splitting_meV": 0, "conduction_spin_splitting_coefficient_α_eV_Å": 0}, "structure": {"origin_choice": 2, "cell": {"a": 4.986, "c": 7.439}, "sites": [["K", "2c", 0.25, 0.25, 0.378], ["Ca", "2a", 0.75, 0.25, 0], ["P", "2c", 0.25, 0.25, 0.8101]], "relaxed_in": "r²SCAN+rVV10", "starting_structure": "a calculated one, made by putting other elements into a structure from the Materials Project or the Crystallography Open Database and relaxing it with the learned potential PET-OMat"}, "ground_state": {"method": "r²SCAN+rVV10", "program": "dft", "energy_above_hull_meV_per_atom": 0, "magnetic_order": "none"}, "notes_on_the_results": {"notes": ["Without the coupling, neither edge is a threefold level that lies clear of the other bands, so no split-off energy is given."]}, "run_times": {"this_property": ["r²SCAN single point, 2 runs (6 atoms): 6 s (75 k-points) and 9 s (216 k-points) on 4 vCPUs (Intel Xeon).", "r²SCAN single point with band energies, 2 runs (6 atoms, 75 k-points): 6 s (bands at 16 k-points) and 11 s (bands at 58 k-points) on 4 vCPUs (Intel Xeon).", "r²SCAN+SOC single point with band energies (6 atoms, 75 k-points, with a search for the band edges over many further k-points): 10 s on 16 vCPUs (Intel Xeon).", "Together these used 4.8 vCPU-minutes."]}}